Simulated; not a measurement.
{"step": "SiH4* → SiH3* + H*", "covered_by": "(EtCp)*, 3 in the cell, or 1.9 a nm²", "abbreviations": {"EtCp": "ethylcyclopentadienyl, C7H9"}, "face": "NiSi(111)", "about": "Part of a network of reactions for the thermal atomic layer deposition of NiSi on itself. The slab was cut from the crystal at rev-vdW-DF2's lattice (a = 5.156, b = 3.364, c = 5.600 Å), and is 8.2 Å thick, with its lowest 57% of atoms held and Ni and Si outermost. In rev-vdW-DF2 it had the lowest surface energy, by only 1 to 3%, of 39 endings of 9 low-index faces that aren't polar, each in its smallest cell, at chemical potentials midway between those of the film's equilibria with its two neighbouring solids. In rev-vdW-DF2's tests of this slab with Cl, CO and an adatom, a finer k-mesh than the energies' moved an energy of adsorption by up to 0.01 eV (0.8%), a wider cell (where the site was the same) by 0.009 eV (0.7%), and more held layers by 0.03 eV (2.3%), where the percentages are of those energies' mean size.", "method": "Plane-wave PAW DFT in our DFT code. rev-vdW-DF2 made the structures and vibrations, from starts that learned potentials proposed, and r²SCAN+rVV10, optB88-vdW and RPBE are single points on those structures. optB88-vdW is close kin to rev-vdW-DF2, so their agreement shows little. RPBE has no dispersion, so it binds large fragments too weakly, to the slab and to each other. A star marks what is adsorbed. Energies are electronic, with no zero-point energy unless they say so. PET-MAD ran with D3 dispersion. The slab is Ni56Si64, with its lowest 68 atoms held, in a cell of 1.54 nm² by 27.5 Å, with a dipole correction. Its k-mesh is 2×2 shifted for structures and 3×3 shifted for energies, which are extrapolated from a Gaussian smearing of 0.2 eV. Each energy had a search for lower electronic states. rev-vdW-DF2's also tested for a magnet, and the other methods have spin only where it found one. In a bond or a structure the slab's atoms are marked (s) and the layer's (l), and z is from the slab's highest atom under the layer alone. Atoms count as bonded within 1.22 times the sum of their covalent radii plus 0.1 Å, and hollows of different stacking aren't told apart. Wavenumbers are with the slab held still, so by the reduced mass the stretch of a bond to one of its atoms is too low, by up to about half where that atom is much the lighter. The layer is held still too, so the stretch of a heavy atom's bond to one of its light atoms can be several times too low. The layer's copies are spectators, and whatever the equation names is added to them. Every structure has that same count, which stay whole on the slab but are arranged anew, and its energy is taken against the layer alone, as its own search arranged it, which needn't be the lowest way. What is added can squeeze the spectators into the rest of a small cell, which can cost more than on a wide face at this coverage. Only a metal atom that is added, bare or in a complex, may bond to spectators, and not if one of its ligands is their like. Any other bond to one counts as another species, and so as another step. Whether such a layer would form, or last at a process's temperature, isn't tested here. Each reactant and product is at its lowest found, in a cell of its own with the whole layer. But SiH4* was sought by landing the free molecule, so a lower form may lie behind a barrier. A path may pass through such a form, and the values still count from the given one.", "the_layer_alone_in_rev-vdW-DF2": {"copies_by_their_bonds": {"C to 1 Si (×3)": 3}}, "search": "The learned potential PET-MAD began 18 scans and 40 guesses with the bonds half made, tried tops in 208 further arrangements of the spectators, and refined the lowest. DFT tried 3 of its lowest paths, and a lower one may exist. Moves between sites, of the spectators too, are taken to be faster than the step.", "known_errors": ["Against 15 barriers of small molecules on Ru, Rh, Ir and NiAl, derived from measurements (three are those of functionals that match molecular beams, one of them RPBE), the mean absolute error was 0.41 eV (46% of the mean size) in rev-vdW-DF2, 0.50 (55%) in r²SCAN+rVV10, 0.35 (39%) in optB88-vdW and 0.16 (18%) in RPBE. On average rev-vdW-DF2 put the 7 from the gas 0.56 eV (77%) too low, the 5 splittings on the surface 0.29 eV (31%) too low and the 3 recombinations 0.28 eV (22%) too high. In rev-vdW-DF2, 29 differences between them of over 0.2 eV (0.87 on average) were 58% off, and 86% had the right sign. So rev-vdW-DF2 missed our pass mark (0.2 eV and 25%, with differences under 50% off and 85% right in sign). RPBE met it. Trends between faces are barely tested. No measured case had a halogen, a precursor or a large ligand, or was on Mo or a silicide.", "That check is of clean faces. Among spectators only two values were checked, water's binding among O on Ru and CO's barrier to burning among O on Rh (with 0.44 of a layer, against the measured 0.5), and the mean absolute error was 0.18 eV (20% of the mean size) in rev-vdW-DF2, 0.33 (37%) in r²SCAN+rVV10, 0.18 (21%) in optB88-vdW and 0.27 (30%) in RPBE. These are too few for a pass.", "A lower arrangement may exist. A fragment that is no step's reactant has seldom had such a start.", "Of 161 random states and tops on covered faces, a search twice as long from another seed found one lower by over 0.1 eV for 29 (18%), by 1.12 eV at most, and only a higher one for 25. It found one for 1 of the 2 that had none.", "In 14 random cases with no spin in the narrower cells, VASP's r²SCAN+rVV10 gave the saddles' heights over their two ends within 0.008 eV of this program's on average (1.0% of their mean size), and 0.04 eV at worst."], "outcome": "The top is a saddle that was converged on DFT's forces, with a negative curvature along its mode. DFT relaxations from its two sides gave the structures before and after it. Those could stop at 0.05 eV/Å, so either may be a shelf and no true minimum.", "top_above_the_reactants_eV": {"covered": {"rev-vdW-DF2": 0.19, "r²SCAN+rVV10": 0.1, "optB88-vdW": 0.3, "RPBE": 0.38, "range": "0.28 eV, 115% of their mean size (0.20 eV without RPBE)"}, "clean": {"rev-vdW-DF2": 0.2, "r²SCAN+rVV10": 0.15, "optB88-vdW": 0.25, "RPBE": 0.25}}, "top_above_the_free_molecule_eV": {"covered": {"rev-vdW-DF2": -0.11, "r²SCAN+rVV10": -0.18, "optB88-vdW": -0.09, "RPBE": 0.5, "range": "0.68 eV, 309% of their mean size (0.09 eV without RPBE)", "signs": "differ, but only by RPBE's"}, "clean": {"rev-vdW-DF2": -0.07, "r²SCAN+rVV10": -0.13, "optB88-vdW": -0.06, "RPBE": 0.38}}, "top_above_the_products_eV": {"covered": {"rev-vdW-DF2": 1.36, "r²SCAN+rVV10": 1.49, "optB88-vdW": 1.45, "RPBE": 1.55, "range": "0.19 eV, 13% of their mean size (0.13 eV without RPBE)"}, "clean": {"rev-vdW-DF2": 1.41, "r²SCAN+rVV10": 1.59, "optB88-vdW": 1.44, "RPBE": 1.44}}, "reaction_energy_eV": {"covered": {"rev-vdW-DF2": -1.16, "r²SCAN+rVV10": -1.39, "optB88-vdW": -1.15, "RPBE": -1.17, "range": "0.24 eV, 20% of their mean size (0.24 eV without RPBE)", "signs": "agree"}, "clean": {"rev-vdW-DF2": -1.21, "r²SCAN+rVV10": -1.43, "optB88-vdW": -1.19, "RPBE": -1.19}}, "rise_of_the_top_from_the_clean_face_eV": {"rev-vdW-DF2": -0.03, "r²SCAN+rVV10": -0.06, "optB88-vdW": -0.03, "RPBE": 0.12, "range": "0.18 eV, of values near zero (0.03 eV without RPBE)", "signs": "differ, but only by RPBE's"}, "rates": {"about": "By transition-state theory, at kT/h over the highest in free energy of the top and the two sides, with no tunnelling, diffusion or count of equivalent paths. Where two fragments meet, a constant is per site, and is to be multiplied by both coverages. The adsorbate's atoms vibrate harmonically on a rigid slab, with imaginary modes and those under 50 cm⁻¹ raised to that, which understates the entropy of what is loosely bound. They leave out the layer's own vibrations and the entropy of its arrangements.", "°C": [200, 300, 400], "forward": {"rev-vdW-DF2_zero_point_change_to_the_top_eV": -0.01, "rev-vdW-DF2_prefactor_over_the_top_at_300_°C_per_s": "1.9e+11", "log10_rate_constant_per_s": {"rev-vdW-DF2": [9.4, 9.7, 9.9], "r²SCAN+rVV10": [10.4, 10.5, 10.6], "optB88-vdW": [8.2, 8.7, 9.1], "RPBE": [7.3, 8.0, 8.5], "range": [3.1, 2.5, 2.1], "range_without_RPBE": [2.2, 1.8, 1.5]}}, "backward": {"rev-vdW-DF2_zero_point_change_to_the_top_eV": -0.01, "rev-vdW-DF2_prefactor_over_the_top_at_300_°C_per_s": "9.2e+12", "log10_rate_constant_per_s": {"rev-vdW-DF2": [-1.4, 1.1, 2.9], "r²SCAN+rVV10": [-2.9, -0.1, 1.9], "optB88-vdW": [-2.4, 0.3, 2.2], "RPBE": [-3.5, -0.6, 1.4], "range": [2.1, 1.7, 1.5], "range_without_RPBE": [1.5, 1.2, 1.0]}}, "from_the_gas": {"about": "Of an ideal gas that is trapped at every collision, and then either leaves or takes this step, on 15 sites a nm². It assumes a free way to where the path begins, which may be a ready hole in the layer, so the real chance may be orders of magnitude lower.", "collisions_per_site_and_s_at_10_Pa": [14000.0, 13000.0, 12000.0], "log10_chance_per_collision_if_the_way_in_is_free": {"rev-vdW-DF2": [-1.7, -1.7, -1.7], "r²SCAN+rVV10": [-0.9, -1.0, -1.1], "optB88-vdW": [-1.9, -1.9, -1.9], "RPBE": [-8.1, -7.1, -6.3], "range": [7.2, 6.1, 5.2], "range_without_RPBE": [1.0, 0.9, 0.8]}}}, "in_rev-vdW-DF2": {"apart": {"SiH4*": "it lies clear of the slab", "H*": "H to 1 Si", "SiH3*": "Si to 1 Si"}, "along_the_path": {"before": {"eV_against_the_top_on_the_structures_mesh": -0.18, "parting_Si1–H4_Å": 1.49, "bonded": "it lies clear of the slab"}, "top": {"eV_against_the_top_on_the_structures_mesh": 0.0, "parting_Si1–H4_Å": 1.6, "bonded": "Si to 1 Ni; H to 1 Ni"}, "after": {"eV_against_the_top_on_the_structures_mesh": -0.76, "parting_Si1–H4_Å": 4.02, "bonded": "Si to 1 Si; H to 2 Ni"}}, "at_the_top": {"bonds_to_the_slab_Å": {"Si1–Ni(s)": [2.62], "H4–Ni(s)": [1.59]}, "own_bonds_Å": {"Si1–H2": 1.49, "Si1–H3": 1.49, "Si1–H4": 1.6, "Si1–H5": 1.51}, "bader_charge_e": -0.02, "bader_charges_e": {"Si1": 2.47, "H2": -0.65, "H3": -0.65, "H4": -0.55, "H5": -0.64}, "work_function_eV": {"the_layer_alone": 3.83, "with_it": 3.8}, "wavenumbers_cm-1": "34 49 102 175 281 474 594 828 856 924 1297 1616 2066 2148 2170", "to_the_nearest_spectators_Å": ["H3–H(l) 2.43", "Si1–H(l) 2.92", "Si1–H(l) 4.46"], "structure_Å": "Si1 0.00 0.00 2.47; H2 -0.19 1.45 2.77; H3 1.44 -0.40 2.45; H4 -1.07 -0.58 1.43; H5 -0.63 -0.75 3.62; Ni(s) -0.55 -0.39 -0.06; H(l) 3.56 -1.51 2.05; H(l) -0.59 -2.86 2.29; H(l) 3.77 2.37 2.81"}}, "notes": ["Some of the clean face's values are from a cell of another width.", "On the clean face, the saddle's mode hardly changes the reacting Si–H distance, so it's mainly another motion, such as a turn, a slide or an approach to the slab.", "The two faces' tops are bound in unlike ways, so their difference includes a change of path.", "In RPBE the reactant lies above the free molecule at this structure, so barriers and rates from that state mean little there."], "doubts": ["Some of these results are doubtful; see the notes after them."], "notes_on_the_results": {"doubts": ["In rev-vdW-DF2 1 of 5 starts of SiH4* didn't stay as they were. The lowest of those became SiH3* + H*, 0.47 eV below the given state, which may be short-lived.", "On a rigid slab the saddle has no imaginary mode, so its lowest one is left out of the rates."]}, "run_times": ["a search for a fragment's layers with the learned potential PET-MAD (200 atoms): 2,948 s on 16 vCPUs (AMD EPYC).", "anneals by molecular dynamics, and relaxations with a learned potential, and not DFT (168 atoms): 89 s on one shared H100.", "relaxations with a learned potential, and not DFT (168 atoms): 2 s on one shared H100.", "rev-vdW-DF2 relaxation of a slab in our DFT code, 4 runs (168 atoms): 301 to 651 s each on 16 vCPUs (AMD EPYC).", "rev-vdW-DF2 single point on a slab in our DFT code, with a search for lower electronic states, 3 runs (168 to 173 atoms): 46 to 1,248 s each on 16 vCPUs (AMD EPYC).", "a search for a fragment's poses with the learned potential PET-MAD (125 atoms): 537 s on 16 vCPUs (Intel Xeon).", "a search for a step's saddles with the learned potential PET-MAD, 2 runs (125 to 173 atoms): 1,744 to 5,492 s each on 16 vCPUs (Intel Xeon).", "a search for a fragment's poses among spectators with the learned potential PET-MAD (173 atoms): 1,290 s on 16 vCPUs (Intel Xeon).", "rev-vdW-DF2 search for a saddle and its ends in our DFT code, with the learned potential PET-MAD choosing the steps (173 atoms): 2,154 s on 16 vCPUs (AMD EPYC).", "r²SCAN+rVV10 single point on a slab in our DFT code, with a search for lower electronic states, 2 runs (168 to 173 atoms): 392 to 475 s each on 16 vCPUs (AMD EPYC).", "optB88-vdW single point on a slab in our DFT code, with a search for lower electronic states, 2 runs (168 to 173 atoms): 131 to 199 s each on 16 vCPUs (AMD EPYC, Intel Xeon).", "RPBE single point on a slab in our DFT code, with a search for lower electronic states, 2 runs (168 to 173 atoms): 120 to 281 s each on 16 vCPUs (AMD EPYC, Intel Xeon).", "rev-vdW-DF2 force constants of an adsorbate by finite differences in our DFT code (173 atoms): 1,155 s on 16 vCPUs (Intel Xeon)."]}